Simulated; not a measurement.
{"formula": "TlInP2Se6", "space_group": "P-1", "property": "a U for most anions' p and metals' d shells, and the gap", "method": {"name": "ACBN0, starting from the crystal as relaxed in r²SCAN+rVV10", "program": "Octopus 16.4; Quantum ESPRESSO 7.5", "run_in": "PBEsol+U by ACBN0", "as_run": ["Octopus calculated a U, less its J, for each shell below, from its own orbitals and occupations by ACBN0, self-consistently in PBEsol, without spin or spin–orbit coupling and with no atom moved."], "by_quantity": ["band gap: PBEsol with ACBN0's U's"], "in_general": "ACBN0 gives most anions' p shells and most metals' filled or filling d shells a U, from their Hartree–Fock energy, self-consistently in PBEsol without spin–orbit coupling. Its orbitals aren't orthogonalised, which can change gaps by 1 eV. A magnet starts from its ground state's order, and its orbitals' states aren't searched. On 67 crystals, four magnetic, our tests missed measured gaps by 0.5 eV on average, and by up to 2.4. Octopus calculates the U's and the bands, and Quantum ESPRESSO checks the gap with the same U's. Our own scripts read the gaps from them."}, "notes": ["Octopus calculated a U, less its J, for each shell below, from its own orbitals and occupations by ACBN0, self-consistently in PBEsol, without spin or spin–orbit coupling and with no atom moved.", "The band edges were sought on the k-mesh, and at the ground state's own edges and nearest valleys."], "structure": {"cell": {"a": 6.47, "b": 7.585, "c": 12.169, "alpha": 100.61, "beta": 93.65, "gamma": 113.3}, "sites": [["Tl", "2i", 0.185, 0.3244, 0.0385], ["In", "2i", 0.293, 0.0689, 0.5919], ["P", "2i", 0.0689, 0.6562, 0.2958], ["P", "2i", 0.1996, 0.9485, 0.2458], ["Se", "2i", 0.0545, 0.2848, 0.5383], ["Se", "2i", 0.0944, 0.9788, 0.7758], ["Se", "2i", 0.2003, 0.5556, 0.8321], ["Se", "2i", 0.3292, 0.9146, 0.0897], ["Se", "2i", 0.3585, 0.5775, 0.3152], ["Se", "2i", 0.4685, 0.1587, 0.3898]], "relaxed_in": "r²SCAN+rVV10", "starting_structure": "a measured one from the Crystallography Open Database"}, "values": {"band_gap_by_ACBN0_in_eV": 1.74, "mean_U_of_the_most_electronegative_anion's_p_shell_by_ACBN0_in_eV": 3.3}, "notes_on_the_results": {"notes": ["Hubbard U: In 4d 16.04, Tl 5d 10.91, P1 3p 0.67, P2 3p 0.69, Se1 4p 3.46, Se2 4p 3.36, Se3 4p 3.16, Se4 4p 3.18, Se5 4p 3.34 and Se6 4p 3.43 eV. No other shell gets one. A state counts towards a U by its share on that shell, so the U is smaller, often by half, where the shell's band mixes with another.", "Band gap: those U's give 1.74 eV (Quantum ESPRESSO, which checks it, gives 1.74 eV). It is indirect, and the least direct one is 1.92 eV. In plain PBEsol, on the same structure, the gap is 1.35 eV."]}, "run_times": {"this_calculation": ["Octopus, PBEsol ACBN0 self-consistent DFT+U ground state with a second run without U (20 atoms, 16 k-points, 38×46×72 real-space grid): 80 min on 32 vCPUs (Intel Xeon)."]}}